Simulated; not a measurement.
{"formula": "Cu2GeTe3", "space_group": "Imm2", "property": "relaxed structure and formation energy", "method": {"name": "r²SCAN+rVV10", "program": "dft", "known_error": "On compounds with a large volume per atom in our tests, it missed measured formation enthalpies by 0.06 eV per atom and volumes by 1.7% on average. Its competing phases and elements may have used any of our builds. Put on one zero, their energies agreed within 0.13 meV per atom in nine of ten, but about one magnetic run in fifty ended in another state."}, "notes": ["A learned potential took the relaxation's first steps, and DFT finished it. No distortion of lower symmetry was looked for, except any that an order of spins or orbitals brings, so the crystal may be unstable against one.", "The values with spin–orbit coupling rest on a further run, with no atom moved. All the others leave it out.", "The hull is built from a list of measured and predicted phases of these elements, in the same method. Most of those were relaxed by a learned potential and then loosely by DFT, which in a few left the potential's cell as it was.", "In our tests the cohesive energies of 22 transition metals missed by 0.4 eV per atom on average, and a compound carries its elements' errors in proportion.", "The states at the Fermi level are averaged over about 0.1 eV.", "A label such as Te1 counts that element's sites, in the structure's order.", "The formation energy is relative to fcc Cu, diamond Ge and trigonal Te.", "r²SCAN+rVV10 puts Cu's and Ag's filled d levels too high, so such a compound's gap is typically 0.6 to 1.1 eV too narrow, and can close."], "structure": {"cell": {"a": 4.272, "b": 12.591, "c": 5.883}, "sites": [["Cu", "4d", 0, 0.3326, 0], ["Ge", "2a", 0, 0, 0.0245], ["Te", "2b", 0, 0.5, 0.2434], ["Te", "4d", 0, 0.1729, 0.2673]], "relaxed_in": "r²SCAN+rVV10", "before_relaxation": {"source": "a calculated one from the Materials Project", "space_group": "Imm2", "cell": {"a": 4.297, "b": 12.645, "c": 5.917}, "sites": [["Cu", "4d", 0, 0.3322, 0], ["Ge", "2a", 0, 0, 0.0254], ["Te", "2b", 0, 0.5, 0.2446], ["Te", "4d", 0, 0.1727, 0.2684]]}}, "values": {"formation_energy_eV_per_atom": -0.097, "energy_above_hull_meV_per_atom": 15, "cohesive_energy_eV_per_atom": 3.4, "band_gap_eV": 0.0, "states_at_fermi_level_per_eV_per_atom": 0.15, "unenhanced_sommerfeld_coefficient_mJ_per_K2_per_mol_of_atoms": 0.36, "density_g_per_cm3": 6.11, "volume_Å3_per_atom": 26.37, "magnetic_order": "none", "formation_energy_with_spin_orbit_eV_per_atom": -0.092, "band_gap_with_spin_orbit_eV": 0.0, "states_at_fermi_level_with_spin_orbit_per_eV_per_atom": 0.14, "dimensions_of_bonding": 3, "is_polar": true, "nearest_neighbours_Å": {"Cu–Te": 2.54, "Ge–Te": 2.6}, "neighbours": {"Cu": "4 Te (2 at 2.54 and 2 at 2.55 Å) [CuTe₄ tetrahedron, angles 108 to 115°]", "Ge": "4 Te (2 at 2.60 and 2 at 2.70 Å) [GeTe₄ tetrahedron, angles 105 to 113°]", "Te1": "2 Cu at 2.55 Å and 2 Ge at 2.70 Å", "Te2": "3 Cu (2 at 2.54 and 1 at 2.55 Å) and 1 Ge at 2.60 Å"}, "lowest_mixture_of_other_formulas": [{"formula": "Cu3GeTe4", "space_group": "I-42m", "share_of_atoms": 0.889, "formation_energy_eV_per_atom": -0.117, "structure_is_by_analogy": true}, {"formula": "GeTe", "space_group": "R-3m", "share_of_atoms": 0.111, "formation_energy_eV_per_atom": -0.069, "structure_is_from": "Alexandria"}], "energy_above_that_mixture_meV_per_atom": 15}, "measured": ["Measured on Cu2GeTe3 (diamond type): density 6.14 g/cm³.", "Measured on Cu2GeTe3 (phase not stated): density 5.95 g/cm³ (300 K).", "Measured on Cu2GeTe3 (tetragonal): density 6.13 g/cm³ (X-ray density, X-ray diffraction).", "Measured on Cu2GeTe3 (phase not stated): formation enthalpy -92 kJ/mol, or -0.159 eV/atom (298 K, EMF).", "Measured on Cu2GeTe3 (phase not stated): formation enthalpy -92 kJ/mol (298 K, EMF)."], "notes_on_the_results": {"notes": ["Through its 4 Te, Cu shares corners with 7 Cu (Cu–Te–Cu 111 to 115°) and 5 Ge. Through its 4 Te, Ge shares corners with 10 Cu and 2 Ge (Ge–Te–Ge 105°).", "Another structure of this formula, one from the Materials Project in space group Cc, lies 2 meV per atom above the crystal, which counts as a tie, and has nearly the same volume.", "The relaxed crystal is itself among the listed phases, one from the Materials Project, and the Materials Project or the COD lists a sample in its space group.", "No lower state came from starting with parallel spins.", "It has no gap, as the valence and conduction bands overlap, by at least 0.53 eV.", "With spin–orbit coupling it has no gap, as the valence and conduction bands overlap by at least 0.49 eV. Without it there is none, as they overlap by at least 0.53 eV. The two overlaps come from different k-points, so a change in them needn't all be the coupling's."]}, "run_times": {"relaxation_and_ground_state": ["r²SCAN+rVV10 single point, 5 runs (6 atoms): from 8 s (192 k-points, light settings) to 68 s (560 k-points) on 4 vCPUs, summing to 2.2 min.", "r²SCAN+rVV10 relaxation (6 atoms, 240 k-points, 5 steps): 16 s on 4 vCPUs (AMD EPYC 9R45).", "r²SCAN+rVV10 single point with band energies, 3 runs (6 atoms, 320 k-points): from 16 s (bands at 19 k-points) to 39 s (bands at 233 k-points) on 4 vCPUs (Intel Xeon), summing to 73 s.", "r²SCAN+rVV10 single point with band energies (6 atoms, 320 k-points, bands at 712 k-points): 4 s on one H100 GPU.", "r²SCAN+rVV10 single point with density of states (6 atoms, 135 k-points, 1,080-point k-mesh for the density of states): 29 s on 4 vCPUs (Intel Xeon 6975P-C).", "r²SCAN+rVV10+SOC single point with density of states (6 atoms, 135 k-points, 1,080-point k-mesh for the density of states): 1.7 min on 4 vCPUs (Intel Xeon 6975P-C).", "r²SCAN+rVV10+SOC single point with band energies (6 atoms, 135 k-points, bands at 11 k-points): 41 s on 4 vCPUs (Intel Xeon 6975P-C).", "Together these used 26 vCPU-minutes and 4 s of an H100."]}}